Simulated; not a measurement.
{"material": "amorphous Sn₅₅Ge₂₈Zn₁₇ oxide", "family": "amorphous oxide semiconductors", "design": {"base": "Sn", "second": "Zn", "second_percent": 17, "third": "Ge", "third_percent": 28, "fourth": null, "fourth_percent": 0}, "nominal_atomic_percent": {"Ge": 9.89, "O": 64.66, "Sn": 19.43, "Zn": 6.01}, "method": "One cell of this glass, which learned potentials quenched from the melt and DFT then relaxed. One cell's values scatter about the glass's. Springs kept the hot anions from pairing. So fast a quench leaves more disorder than a real glass has, and the composition may really crystallise or unmix. VASP then calculated the cells in r²SCAN+rVV10 at one k-point, without spin. A cell counts as relaxed if no force is over 0.15 eV/Å. A learned potential proposes how the ions follow a strain or a field, and directions in which it slides are pinned. That can leave one cell's modulus a fifth too high. The moduli are Voigt's averages, an upper bound. Neighbours are counted within 1.32 times the cation's usual distance to its three nearest anions, and their means are over the cations. The mean bond length averages each kind of bond's median. The formation energy is from the elements' crystals and molecules, whose runs had their own cutoff and k-meshes, with no correction. The electrons' responses are plain r²SCAN's. The spectrum is of independent electrons on a finer mesh, with the empty bands raised by HSE06's shift. Tauc's line is fitted where α is 30,000 to 200,000 per cm, and no gap is given where it ends well below the cells' lowest transitions. The index is at 633 nm, from ε∞ in a finite field, with that spectrum's dispersion.", "check_against_measurements": {"summary": "Against measurements on dense films and bulk glasses of oxides and oxynitrides, this method's mean error, and its root-mean-square error in a change, were: density 1% low and 5% (45 cases); Young's modulus 18% low and 21% (29 cases); index 1% high and 3% (34 cases); dielectric constant κ 3% low and 37% (76 cases); Tauc gap 13% low and 23% (31 cases, and 1 with no value). Over amorphous materials of all sorts, they were 1% high and 2% for 50 bond lengths, and 1% high and 13% for 53 coordination numbers. No formation energy or thermal conductivity was compared.", "properties": {"density": {"bar": "met", "least_change_taken_as_resolved": "12%"}, "Young's modulus": {"bar": "missed, with an error in a change of 21% (23% among films), against a bar of 11% and 64% for predicting no change", "least_change_taken_as_resolved": "26%"}, "refractive index": {"bar": "missed, with an error in a change of 4.1% among films, against a bar of 3.5% and 19% for predicting no change", "least_change_taken_as_resolved": "7%"}, "dielectric constant κ": {"bar": "missed, with an error in a change of 37% (45% among films), against a bar of 15% and 90% for predicting no change", "least_change_taken_as_resolved": "57%"}, "mean bond length": {"bar": "missed, with an error in a change of 2.7% among films, against a bar of 2% and 22% for predicting no change", "least_change_taken_as_resolved": "4%"}, "mean coordination number": {"bar": "missed, with an error in a change of 13% (15% among films), against a bar of 10% and 69% for predicting no change", "least_change_taken_as_resolved": "17%"}}}, "atoms_in_the_cell": {"Ge": 10, "O": 64, "Sn": 19, "Zn": 6}, "density_g_per_cm3": 5.876, "youngs_modulus_gpa": 106.637, "mean_coordination": 5.229, "mean_bond_length_angstrom": 1.989, "formation_energy_ev_per_atom": -1.698, "bulk_modulus_gpa": 95.381, "shear_modulus_gpa": 40.588, "failures": [], "structure_from_the_learned_potential": {"cubic_cell_side_angstrom": 10.775, "positions_angstrom": {"Ge": [[4.543, 3.515, 2.732], [8.692, 1.633, 4.408], [3.761, 7.981, 8.839], [2.488, 9.019, 5.702], [10.643, 4.602, 0.958], [1.995, 8.686, 2.691], [8.57, 4.641, 5.336], [4.925, 1.066, 4.955], [0.414, 3.712, 6.459], [6.826, 9.218, 5.192]], "O": [[4.267, 2.733, 1.164], [5.95, 0.742, 7.162], [3.258, 3.771, 3.889], [5.461, 7.553, 8.31], [3.478, 0.862, 5.911], [9.829, 8.549, 5.384], [5.355, 8.428, 2.466], [4.048, 9.745, 9.462], [6.738, 8.343, 0.168], [7.727, 6.671, 7.53], [7.317, 5.356, 10.24], [10.298, 3.803, 10.179], [7.598, 9.481, 6.721], [6.936, 4.641, 5.874], [9.957, 0.62, 3.652], [6.329, 3.461, 2.66], [2.956, 6.57, 8.155], [8.756, 0.555, 1.23], [4.524, 1.544, 3.294], [7.553, 2.614, 8.161], [0.536, 7.713, 3.373], [4.419, 5.242, 1.984], [1.808, 1.568, 2.53], [4.38, 5.965, 5.153], [1.118, 10.099, 5.639], [9.821, 10.464, 7.986], [0.09, 10.75, 10.701], [8.875, 3.345, 4.163], [1.393, 4.786, 1.918], [6.789, 6.226, 2.629], [7.848, 9.213, 3.712], [0.677, 9.903, 2.38], [9.549, 4.253, 6.738], [4.901, 4.805, 7.5], [2.678, 4.342, 10.152], [7.598, 2.955, 0.489], [0.78, 2.356, 5.313], [9.11, 6.094, 4.591], [1.771, 8.439, 9.258], [0.829, 6.154, 10.657], [4.337, 2.207, 8.43], [5.687, 2.575, 5.327], [6.215, 7.593, 5.055], [5.482, 10.199, 4.776], [1.477, 4.703, 7.538], [5.474, 0.226, 1.106], [2.005, 0.302, 8.18], [2.868, 7.164, 2.329], [10.52, 6.938, 7.303], [10.502, 2.996, 2.074], [2.901, 9.673, 1.266], [1.98, 7.325, 5.762], [7.268, 1.084, 3.593], [0.362, 2.437, 7.821], [9.031, 8.188, 9.413], [7.567, 0.027, 9.6], [9.252, 5.421, 1.592], [9.128, 8.679, 1.581], [0.868, 4.837, 4.967], [3.072, 9.157, 4.027], [3.918, 7.302, 10.562], [8.989, 1.178, 6.068], [3.671, 9.084, 7.023], [2.628, 1.211, 10.677]], "Sn": [[9.912, 9.265, 3.544], [6.941, 1.467, 1.656], [3.563, 0.853, 1.671], [5.975, 6.285, 6.589], [1.346, 3.362, 3.511], [7.895, 0.54, 7.724], [5.809, 3.042, 7.236], [10.749, 1.011, 1.747], [1.03, 6.587, 8.703], [7.3, 8.068, 2.101], [7.388, 4.734, 1.425], [0.427, 0.675, 6.878], [8.993, 9.842, 10.553], [2.794, 5.84, 0.721], [4.697, 6.793, 3.386], [7.239, 7.172, 9.375], [4.039, 0.285, 7.753], [0.106, 6.801, 5.217], [1.944, 10.245, 10.025]], "Zn": [[3.812, 2.836, 10.089], [8.419, 3.619, 9.534], [1.226, 3.465, 9.224], [3.053, 5.501, 6.497], [9.252, 8.473, 7.335], [4.833, 9.001, 0.593]]}}, "structure_relaxed_by_dft": {"cubic_cell_side_angstrom": 10.751, "positions_angstrom": {"Ge": [[4.547, 3.502, 2.746], [8.65, 1.635, 4.394], [3.756, 7.971, 8.817], [2.494, 9.012, 5.681], [10.628, 4.628, 0.944], [1.991, 8.676, 2.678], [8.546, 4.64, 5.324], [4.911, 1.048, 4.941], [0.405, 3.693, 6.456], [6.821, 9.195, 5.191]], "O": [[4.299, 2.725, 1.157], [5.934, 0.722, 7.145], [3.243, 3.78, 3.887], [5.462, 7.552, 8.288], [3.457, 0.837, 5.897], [9.8, 8.539, 5.376], [5.35, 8.413, 2.462], [4.041, 9.741, 9.447], [6.737, 8.334, 0.164], [7.727, 6.626, 7.516], [7.27, 5.343, 10.224], [10.282, 3.82, 10.138], [7.575, 9.45, 6.734], [6.905, 4.629, 5.852], [9.931, 0.628, 3.648], [6.336, 3.453, 2.677], [2.952, 6.55, 8.141], [8.734, 0.544, 1.237], [4.489, 1.543, 3.29], [7.533, 2.606, 8.147], [0.536, 7.702, 3.361], [4.433, 5.228, 1.973], [1.804, 1.573, 2.524], [4.371, 5.945, 5.149], [1.105, 10.079, 5.594], [9.802, 10.439, 7.983], [0.086, 10.747, 10.665], [8.859, 3.347, 4.142], [1.398, 4.781, 1.924], [6.788, 6.215, 2.639], [7.836, 9.19, 3.705], [0.673, 9.895, 2.361], [9.51, 4.229, 6.735], [4.9, 4.797, 7.521], [2.675, 4.335, 10.142], [7.594, 2.942, 0.479], [0.778, 2.338, 5.304], [9.085, 6.096, 4.576], [1.762, 8.42, 9.245], [0.822, 6.159, 10.656], [4.314, 2.215, 8.394], [5.663, 2.57, 5.314], [6.205, 7.57, 5.056], [5.469, 10.158, 4.758], [1.489, 4.671, 7.522], [5.452, 0.22, 1.091], [1.994, 0.291, 8.15], [2.866, 7.147, 2.331], [10.501, 6.905, 7.287], [10.466, 3.0, 2.049], [2.888, 9.66, 1.252], [1.979, 7.315, 5.743], [7.222, 1.079, 3.58], [0.334, 2.415, 7.819], [9.027, 8.15, 9.399], [7.544, 0.024, 9.592], [9.221, 5.432, 1.576], [9.123, 8.657, 1.575], [0.84, 4.822, 4.952], [3.086, 9.15, 4.006], [3.923, 7.285, 10.541], [8.946, 1.167, 6.054], [3.672, 9.059, 7.014], [2.6, 1.24, 10.644]], "Sn": [[9.893, 9.259, 3.537], [6.925, 1.456, 1.636], [3.546, 0.861, 1.657], [5.961, 6.272, 6.585], [1.331, 3.361, 3.505], [7.876, 0.537, 7.718], [5.802, 3.043, 7.215], [10.722, 1.019, 1.744], [1.03, 6.566, 8.694], [7.293, 8.05, 2.093], [7.368, 4.718, 1.426], [0.417, 0.668, 6.851], [8.984, 9.815, 10.525], [2.805, 5.829, 0.73], [4.695, 6.779, 3.386], [7.226, 7.152, 9.353], [4.031, 0.285, 7.743], [0.109, 6.792, 5.2], [1.933, 10.231, 10.002]], "Zn": [[3.834, 2.849, 10.065], [8.42, 3.616, 9.499], [1.24, 3.412, 9.218], [3.047, 5.468, 6.485], [9.231, 8.434, 7.323], [4.829, 8.99, 0.589]]}}, "run_times": ["melt and quench on the learned potential PET-MAD-S 1.6 (with VASP's single points, to correct its pressure), 6 runs (99 to 102 atoms): 2,810 to 5,430 s each on 16 vCPUs (AMD EPYC, Intel Xeon).", "r²SCAN+rVV10 relaxation in VASP, 6 runs (99 to 102 atoms): 716 to 4,748 s each on 16 vCPUs (AMD EPYC, Intel Xeon).", "r²SCAN response to a field in VASP, 4 runs (99 to 102 atoms): 1,765 to 3,299 s each on 16 vCPUs (AMD EPYC, Intel Xeon).", "r²SCAN+rVV10 force constants in VASP, 4 runs (99 to 102 atoms): 2,009 to 2,977 s each on 16 vCPUs (AMD EPYC, Intel Xeon).", "r²SCAN+rVV10 elastic constants in VASP, with no result: 4,917 s on 16 vCPUs (AMD EPYC).", "HSE06 levels in VASP, 4 runs (99 to 102 atoms): 291 to 439 s each on 16 vCPUs (AMD EPYC, Intel Xeon).", "r²SCAN optical spectrum in VASP, 4 runs (99 to 102 atoms): 1,715 to 2,138 s each on 16 vCPUs (AMD EPYC, Intel Xeon).", "r²SCAN+rVV10 elastic constants in VASP, 5 runs (99 to 102 atoms): 2,103 to 3,541 s each on 16 vCPUs (AMD EPYC).", "r²SCAN response to a field in VASP (again, by damped steps, as the Born charges had missed their sum rule) (99 atoms): 3,962 s on 16 vCPUs (Intel Xeon)."]}